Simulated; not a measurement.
{"title": "SiH₄(g) → SiH₃* + H*, at an adatom and the nearest rest atom (bare In and bare N) on InN(000-1)-2×2 with In adatoms", "sort": "dissociative adsorption", "process": "epitaxy on InN from the vapour, or its doping, pretreatment or contamination", "equation": "SiH₄(g) → SiH₃* + H*", "surface": "InN(000-1)-2×2 with In adatoms: the face that ends in N, with one adatom over a hollow and one rest atom in each 2×2 unit. It is clean. The site is an adatom and the nearest rest atom (In and N), which are bare. In the equation, * marks a group on the surface.", "molecules": ["silane"], "series": [{"series": "dissociative adsorption, as the crystal changes (reaction: SiH₄(g) → SiH₃* + H*; face: (000-1)-2×2 with metal adatoms; cover of the other sites: none; site: an adatom and the nearest rest atom)", "what_changes": "the crystal", "here": "InN, at an adatom and the nearest rest atom (bare In and bare N)"}, {"series": "dissociative adsorption, as the face changes (reaction: SiH₄(g) → SiH₃* + H*; crystal: InN; cover of the other sites: none)", "what_changes": "the face", "here": "(000-1)-2×2 with metal adatoms, at an adatom and the nearest rest atom (bare In and bare N)"}, {"series": "dissociative adsorption, as the reaction changes (crystal: InN; face: (000-1)-2×2 with metal adatoms; cover of the other sites: none; at an adatom and the nearest rest atom (bare In and bare N))", "what_changes": "the reaction", "here": "SiH₄(g) → SiH₃* + H*"}], "method": {"slab": "The slab has 8 atomic layers, and was built at the bulk's r²SCAN+rVV10 lattice constants. Its lowest two layers are held, as is the underside's ending of H on three dangling bonds in four and NH₃ on the fourth. The top's reconstruction and cover were chosen, and weren't tested against others. For this record DFT relaxed all but the 45 held atoms of the slab's 120 (In₅₁N₅₁H₁₈), in a periodic cell of 12.25 by 12.25 Å at 120° (1.30 nm²) that is 30 Å high.", "dft": "Plane-wave PAW DFT in our DFT code, with a cutoff of 510 eV (around which the plane waves fade out), a 2×2 mesh of k-points shifted from Γ by 0.5 and 0.5 of a step, Gaussian smearing of 0.02 eV and a dipole correction. Each gas is one molecule in a box, at the same cutoff. Structures were converged on r²SCAN+rVV10's own forces, to 0.03 eV/Å unless a doubt says otherwise, by our optimiser, in which a learned potential only chooses the next point. Each energy is then a single point with a search for lower electronic states, magnetic ones included. The values in HSE06-D3(BJ), rev-vdW-DF2 and RPBE are such single points on r²SCAN+rVV10's structures, and not those methods' own minima or saddles. RPBE has no dispersion term, so can put a state that dispersion binds, as it does a large adsorbed molecule, far too high.", "search": "Paths were searched with the potential PET-MAD (PET-MAD-S 1.6, learned from r²SCAN without spin), with D3(BJ) added. From 2 choices of reacting atoms it relaxed 97 poses with the bonds half made, tried to climb from 8 of them to saddles, and drove the bonds from 10 other starts, and found 15 paths, repeats included. The choices were of these sorts: SiH₃ goes to the In adatom and H to the N rest atom; SiH₃ goes to the N rest atom and H to the In adatom. 2 of the lowest paths were then tried in DFT. The record gives one that runs downhill from the gas if there is one, and otherwise the lowest, preferring those without side reactions. Each saddle has a negative curvature in DFT, and was followed down on both sides. A lower path, or another reaction altogether, may exist. Any barrier between the gas and the path's start wasn't searched for in DFT.", "zero_point_terms": "They are harmonic, from the vibrations of 13 atoms at and around the reacting bonds, with all the others held. Each is for r²SCAN+rVV10's own states, and needn't suit a method whose value is between others.", "warnings": "The optimiser's points go through the program's interface for dynamics, which can warn of a trajectory's energy whenever the search jumps to an unrelated structure. A real change of electronic state at a given structure shows against its single point, and is then listed as a doubt."}, "known_errors": ["This sort of step missed our check against measurements. Against 3 measured activation energies of hydrides' and HCl's sticking on Si(001) and Ge(001), with zero-point terms added and the lowest of our mechanisms for each, r²SCAN+rVV10 was off by 0.33 eV on average (98% of their mean size), and too low in each. On the same structures the error was 0.26 eV (77%) in HSE06-D3(BJ), 0.21 eV (62%) in rev-vdW-DF2, 0.19 eV (57%) in RPBE. An apparent activation energy of sticking is only a rough measure of the saddle's energy from the gas.", "In 94 random steps of this kind, a second search with two to four times the tries found a path more than 0.1 eV lower, or one with no barrier, in 6, where barriers averaged 1.0 eV. Six slower ones hadn't ended, and neither search can find a mechanism that wasn't among its routes.", "On our structures, mostly of non-metals, VASP's single points repeated 133 of r²SCAN+rVV10's barriers to 0.008 eV on average (1% of their mean size), and 159 reaction energies to 0.012 eV (1%). A finer k-mesh moved such values by under 0.01 eV on average (under 1%), and by 0.17 eV at most.", "Energies are electronic ones, extrapolated to no smearing, with no zero-point, thermal or entropy terms and no spin–orbit coupling. They hold for this slab and coverage, and the slab's size wasn't varied for this case."], "reacting_bonds": {"site_and_mechanism": "SiH₃ goes to the N rest atom and H to the In adatom", "bonds_to_form": ["Si121–N3", "H122–In119"], "bonds_to_break": ["Si121–H122"]}, "outcome": "One saddle was found on the path.", "values": [{"quantity": "barrier", "definition": "The energy of the saddle less that of the path's start.", "eV": {"r²SCAN+rVV10": 0.0, "HSE06-D3(BJ)": 0.01, "rev-vdW-DF2": 0.0, "RPBE": 0.0}, "agreement": "The slab's 3 methods with dispersion span 0.01 eV.", "zero_point_term_to_add_eV": {"r²SCAN+rVV10": -0.01}}, {"quantity": "saddle's energy from the gas", "definition": "The energy of the saddle less that of the reactants apart. It's negative where the saddle lies below the gas's level.", "eV": {"r²SCAN+rVV10": -0.77, "HSE06-D3(BJ)": -0.99, "rev-vdW-DF2": -0.55, "RPBE": 0.07}, "agreement": "The slab's 3 methods with dispersion agree on the sign, and span 0.44 eV, or 57% of r²SCAN+rVV10's value. RPBE, without dispersion, has the opposite sign to r²SCAN+rVV10.", "zero_point_term_to_add_eV": {"r²SCAN+rVV10": -0.02}}, {"quantity": "reverse barrier", "definition": "The energy of the saddle less that of the path's end.", "eV": {"r²SCAN+rVV10": 2.5, "HSE06-D3(BJ)": 2.63, "rev-vdW-DF2": 2.31, "RPBE": 2.36}, "agreement": "The slab's 3 methods with dispersion span 0.32 eV, or 13% of r²SCAN+rVV10's value.", "zero_point_term_to_add_eV": {"r²SCAN+rVV10": -0.06}}, {"quantity": "largest rise", "definition": "Each method's own largest rise from one state to a later one, between the reactants and the products, among the states that it calculated. In r²SCAN+rVV10 it's from the path's start to the saddle.", "eV": {"r²SCAN+rVV10": 0.0, "HSE06-D3(BJ)": 0.01, "rev-vdW-DF2": 0.0, "RPBE": 0.07}, "agreement": "The slab's 3 methods with dispersion span 0.01 eV.", "zero_point_term_to_add_eV": {"r²SCAN+rVV10": -0.01}}, {"quantity": "adsorption energy", "definition": "The energy of the path's start less that of the reactants apart. It's negative where the gas binds. In that state N3–Si121 formed already, though none of the step's bonds has parted. Only places near the reacting sites were searched.", "eV": {"r²SCAN+rVV10": -0.77, "HSE06-D3(BJ)": -1.0, "rev-vdW-DF2": -0.56, "RPBE": 0.07}, "agreement": "The slab's 3 methods with dispersion agree on the sign, and span 0.44 eV, or 57% of r²SCAN+rVV10's value. RPBE, without dispersion, has the opposite sign to r²SCAN+rVV10.", "zero_point_term_to_add_eV": {"r²SCAN+rVV10": -0.01}}, {"quantity": "reaction energy", "definition": "The energy of the path's end less that of the reactants apart. It's negative where the step releases energy. The product is the minimum in which this path ends, and may not be the lowest.", "eV": {"r²SCAN+rVV10": -3.27, "HSE06-D3(BJ)": -3.61, "rev-vdW-DF2": -2.87, "RPBE": -2.29}, "agreement": "The slab's 3 methods with dispersion agree on the sign, and span 0.74 eV, or 23% of r²SCAN+rVV10's value. RPBE, without dispersion, has the same sign as r²SCAN+rVV10.", "zero_point_term_to_add_eV": {"r²SCAN+rVV10": 0.04}}], "rate_constants": {"about": "log₁₀ of rates in s⁻¹ over one saddle at one site, by harmonic transition-state theory. Each takes its method's energies, and r²SCAN+rVV10's quantum vibrations of the atoms that the zero-point terms cover, with those under 50 cm⁻¹ raised to that. The spread is that of the methods with dispersion. It isn't the whole error, since tunnelling, other paths, anharmonic motion and the other atoms' entropy are left out. None is given where a barrier is too low for the theory, or from a molecule that the method binds by under 3kT. They haven't been checked against measurements, and aren't rates of growth or etching.", "tables": [{"of": "Backwards from the path's end over the saddle.", "rates": [{"celsius": 400, "log10_per_second": {"r²SCAN+rVV10": -6.1, "HSE06-D3(BJ)": -7.0, "rev-vdW-DF2": -4.7, "RPBE": -5.0}, "spread_in_decades": 2.3}, {"celsius": 550, "log10_per_second": {"r²SCAN+rVV10": -2.7, "HSE06-D3(BJ)": -3.5, "rev-vdW-DF2": -1.6, "RPBE": -1.9}, "spread_in_decades": 1.9}, {"celsius": 700, "log10_per_second": {"r²SCAN+rVV10": -0.4, "HSE06-D3(BJ)": -1.1, "rev-vdW-DF2": 0.5, "RPBE": 0.3}, "spread_in_decades": 1.6}]}]}, "states": {"about": "All of these are r²SCAN+rVV10's, unless a key names another method. An atom's number is its place in the cell, and a bonded neighbour is any atom within about 1.3 times the sum of the covalent radii, which at a saddle can be a mere contact. Energies count from the surface before the step, with any arriving gas far away. An imaginary wavenumber is from DFT's curvature along a direction that the optimiser's model gave, so its size is a lower limit. Stiff vibrations are the harmonic ones above 1300 cm⁻¹, of the atoms around the reacting bonds alone. A slab's gap and edges are those of the whole thin slab at its k-points, surface states and underside included, so they aren't the material's own. Those points omit Γ, so they can overstate even the slab's gap, and serve only to compare states. Where a molecule has no bound empty level, its LUMO is a state of its box. The dipole is the whole cell's, and is positive where its positive end is on top.", "in_order": [{"state": "the surface before the step", "is": "a minimum", "bonded_neighbours_Å": {"N3": "In15 2.07, In17 2.07, In13 2.07", "In119": "N10 2.21, N6 2.21, N7 2.21"}, "bader_charges_e": {"N3": -1.46, "In119": 1.24}, "gap_eV": {"r²SCAN+rVV10": 0.55, "HSE06-D3(BJ)": 0.95}, "band_edges_from_the_vacuum_eV": {"r²SCAN+rVV10": {"highest_filled": -4.68, "lowest_empty": -4.13}, "HSE06-D3(BJ)": {"highest_filled": -4.74, "lowest_empty": -3.79}}, "dipole_e_Å": -0.01}, {"state": "the arriving gas", "is": "a molecule of SiH₄", "lengths_Å": {"Si121–H122": 1.48}, "stiff_vibrations_per_cm": [2237, 2242, 2243, 2244], "bonded_neighbours_Å": {"Si121": "H124 1.48, H123 1.48, H122 1.48, H125 1.48", "H122": "Si121 1.48"}, "bader_charges_e": {"Si121": 2.77, "H122": -0.69}, "homo_lumo_gap_eV": {"r²SCAN+rVV10": 8.81, "HSE06-D3(BJ)": 9.0}}, {"state": "the path's start", "is": "a minimum", "energy_eV": -0.77, "lengths_Å": {"Si121–N3": 1.91, "H122–In119": 2.59, "Si121–H122": 1.55}, "stiff_vibrations_per_cm": [1680, 1759, 1770, 1909], "bonded_neighbours_Å": {"N3": "Si121 1.91, In13 2.13, In15 2.13, In17 2.14", "In119": "N6 2.21, N7 2.21, N10 2.24", "Si121": "H122 1.55, H123 1.55, H124 1.55, H125 1.55, N3 1.91", "H122": "Si121 1.55"}, "bader_charges_e": {"N3": -1.7, "In119": 1.29, "Si121": 2.83, "H122": -0.69, "sum over the atoms from the gas": 0.12}, "gap_eV": {"r²SCAN+rVV10": 0.59, "HSE06-D3(BJ)": 1.06}, "dipole_e_Å": -0.28}, {"state": "the saddle", "is": "a saddle", "energy_eV": -0.77, "lengths_Å": {"Si121–N3": 1.89, "H122–In119": 2.43, "Si121–H122": 1.58}, "angles_deg": {"H122–Si121–N3": 91, "Si121–H122–In119": 162}, "imaginary_wavenumber_per_cm": 63, "stiff_vibrations_per_cm": [1566, 1617, 1873, 1978], "bonded_neighbours_Å": {"N3": "Si121 1.89, In13 2.14, In17 2.14, In15 2.15", "In119": "N6 2.22, N7 2.22, N10 2.27", "Si121": "H124 1.52, H123 1.54, H125 1.58, H122 1.58, N3 1.89", "H122": "Si121 1.58"}, "bader_charges_e": {"N3": -1.71, "In119": 1.29, "Si121": 2.82, "H122": -0.66, "sum over the atoms from the gas": 0.14}, "gap_eV": {"r²SCAN+rVV10": 0.58, "HSE06-D3(BJ)": 1.06}, "dipole_e_Å": -0.26}, {"state": "the path's end", "is": "a minimum", "energy_eV": -3.27, "lengths_Å": {"Si121–N3": 1.73, "H122–In119": 1.71, "Si121–H122": 4.4}, "stiff_vibrations_per_cm": [1813, 2106, 2123, 2190], "bonded_neighbours_Å": {"N3": "Si121 1.73, In15 2.17, In13 2.17, In17 2.20", "In119": "H122 1.71, N10 2.28, N7 2.30, N6 2.30", "Si121": "H123 1.49, H125 1.50, H124 1.50, N3 1.73", "H122": "In119 1.71"}, "bader_charges_e": {"N3": -1.89, "In119": 1.39, "Si121": 2.88, "H122": -0.31, "sum over the atoms from the gas": 0.44}, "gap_eV": {"r²SCAN+rVV10": 0.5, "HSE06-D3(BJ)": 0.98}, "dipole_e_Å": -0.24}]}, "structures": {"about": "Positions in Å of the reacting groups and the atoms that hold them, with the vacuum along +z. The slab is periodic in its plane, so two bonded atoms may be printed a cell apart. The minima and saddles are r²SCAN+rVV10's.", "the path's start": "N3 1.02 1.77 17.75; N6 4.01 3.66 17.73; N7 1.16 5.30 17.73; N10 3.99 6.91 17.80; In13 2.00 0.08 16.88; In15 -0.93 1.77 16.88; In17 2.00 3.46 16.88; In119 3.02 5.24 18.93; Si121 1.02 1.76 19.66; H122 1.79 3.10 19.71; H123 1.02 1.75 21.21; H124 -0.53 1.77 19.71; H125 1.79 0.42 19.71", "the saddle": "N3 1.06 1.77 17.76; N6 4.01 3.65 17.71; N7 1.15 5.30 17.72; N10 3.98 6.90 17.81; In13 1.99 0.07 16.86; In15 -0.92 1.77 16.93; In17 2.00 3.47 16.86; In119 3.00 5.20 18.94; Si121 1.14 1.77 19.65; H122 1.84 3.19 19.66; H123 1.42 1.78 21.17; H124 -0.36 1.78 19.85; H125 1.83 0.36 19.66", "the path's end": "N3 1.02 1.77 17.70; N6 3.99 3.68 17.82; N7 1.19 5.29 17.81; N10 3.99 6.92 17.79; In13 2.02 0.04 16.86; In15 -0.98 1.76 16.86; In17 2.05 3.55 16.90; In119 3.07 5.33 19.14; Si121 1.01 1.76 19.43; H122 3.10 5.36 20.85; H123 1.68 2.95 20.02; H124 -0.38 1.73 19.99; H125 1.69 0.55 20.00"}, "run_times": ["relaxations with the learned potential PET-MAD and D3(BJ) (120 atoms): 22 s on 8 vCPUs (Intel Xeon).", "search for the step's paths with the learned potential PET-MAD and D3(BJ) (125 atoms): 812 s on 16 vCPUs (Intel Xeon).", "r²SCAN+rVV10 relaxation in our DFT code, with the learned potential PET-MAD choosing the steps, 4 runs (120 to 125 atoms): 59 to 840 s each on 16 vCPUs (AMD EPYC, Intel Xeon).", "r²SCAN+rVV10 single point in our DFT code, with a search for lower electronic states, 7 runs (120 to 125 atoms): 212 to 386 s each on 16 vCPUs (AMD EPYC, Intel Xeon 6975P-C).", "r²SCAN+rVV10 relaxation of a molecule in our DFT code, with the learned potential PET-MAD choosing the steps (5 atoms): 19 s on 8 vCPUs (AMD EPYC).", "r²SCAN+rVV10 single point of a molecule in our DFT code, with a search for lower electronic states (5 atoms): 20 s on 8 vCPUs (AMD EPYC).", "r²SCAN+rVV10 search for saddles and their ends in our DFT code, with the learned potential PET-MAD choosing the steps, 2 runs (125 atoms): 1,277 to 1,651 s each on 16 vCPUs (Intel Xeon).", "rev-vdW-DF2 single point of a molecule in our DFT code, with a search for lower electronic states (5 atoms): 10 s on 8 vCPUs (AMD EPYC).", "RPBE single point of a molecule in our DFT code, with a search for lower electronic states (5 atoms): 6 s on 8 vCPUs (AMD EPYC).", "HSE06-D3(BJ) single point of a molecule in our DFT code, with a search for lower electronic states (5 atoms): 15 s on 8 vCPUs (AMD EPYC).", "rev-vdW-DF2 single point in our DFT code, with a search for lower electronic states (120 atoms): 147 s on 16 vCPUs (AMD EPYC).", "RPBE single point in our DFT code, with a search for lower electronic states (120 atoms): 125 s on 16 vCPUs (AMD EPYC).", "HSE06-D3(BJ) single point in our DFT code, with a search for lower electronic states (120 atoms): 27 s on one H200.", "rev-vdW-DF2 single points on 3 structures in our DFT code, with a search for lower electronic states (125 atoms): 1,850 s on 16 vCPUs (Intel Xeon).", "RPBE single points on 3 structures in our DFT code, with a search for lower electronic states (125 atoms): 465 s on 16 vCPUs (AMD EPYC).", "HSE06-D3(BJ) single points on 3 structures in our DFT code, with a search for lower electronic states (125 atoms): 86 s on one H100.", "r²SCAN+rVV10 force constants by finite differences in our DFT code, 4 runs (120 to 125 atoms): 658 to 1,559 s each on 16 vCPUs (AMD EPYC).", "r²SCAN+rVV10 force constants by finite differences in our DFT code (5 atoms): 48 s on 8 vCPUs (AMD EPYC)."]}